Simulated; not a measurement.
{"series": "HCOOH* → HCOO* + H* on Ru(10-15)", "what_changes": "the layer that covers the face", "about": "These values are gathered from the members' own records, and the series may have further members that aren't given here. A pair of members is compared in the methods that have both. The methods disagree on it if two put it in opposite orders, each by more than any stated margin, and it's otherwise too close to tell if one is within that margin. Signs are counted likewise. A percentage is null where the mean size is within the margin. Agreement between methods doesn't show that they're right.", "quantities": [{"quantity": "the top above the free molecule, in eV", "methods_and_checks": ["Plane-wave PAW DFT. rev-vdW-DF2 made the structures and vibrations, from starts that learned potentials proposed, and r²SCAN+rVV10, optB88-vdW and RPBE are single points on those structures. optB88-vdW is close kin to rev-vdW-DF2, so their agreement shows little. RPBE has no dispersion, so it binds large fragments too weakly, to the slab and to each other. A star marks what is adsorbed. Energies are electronic, with no zero-point energy unless they say so. PET-MAD ran with D3 dispersion. A covered cell keeps its whole layer, and no barrier to getting through that is counted. Against 15 barriers of small molecules on Ru, Rh, Ir and NiAl, derived from measurements (three are those of functionals that match molecular beams, one of them RPBE), the mean absolute error was 0.41 eV (46% of the mean size) in rev-vdW-DF2, 0.50 (55%) in r²SCAN+rVV10, 0.35 (39%) in optB88-vdW and 0.16 (18%) in RPBE. On average rev-vdW-DF2 put the 7 from the gas 0.56 eV (77%) too low, the 5 splittings on the surface 0.29 eV (31%) too low and the 3 recombinations 0.28 eV (22%) too high. In rev-vdW-DF2, 29 differences between them of over 0.2 eV (0.87 on average) were 58% off, and 86% had the right sign. So rev-vdW-DF2 missed our pass mark (0.2 eV and 25%, with differences under 50% off and 85% right in sign). RPBE met it. Trends between faces are barely tested. No measured case had a halogen, a precursor or a large ligand, or was on Mo or a silicide. That check is of clean faces. Among spectators only two values were checked, water's binding among O on Ru and CO's barrier to burning among O on Rh (with 0.44 of a layer, against the measured 0.5), and the mean absolute error was 0.18 eV (20% of the mean size) in rev-vdW-DF2, 0.33 (37%) in r²SCAN+rVV10, 0.18 (21%) in optB88-vdW and 0.27 (30%) in RPBE. These are too few for a pass."], "members": [{"member": "none", "rev-vdW-DF2": -0.83, "r²SCAN+rVV10": -1.0, "optB88-vdW": -0.85, "RPBE": -0.14}, {"member": "cymene*, 1 in the cell, or 0.6 a nm² (cymene is p-cymene, C10H14)", "note": "Its own record lists doubts.", "rev-vdW-DF2": -0.84, "r²SCAN+rVV10": -1.07, "optB88-vdW": -0.77, "RPBE": 0.22}, {"member": "chd*, 2 in the cell, or 1.2 a nm² (chd is 1,3-cyclohexadiene, C6H8)", "note": "Its own record lists doubts.", "rev-vdW-DF2": -0.8, "r²SCAN+rVV10": -0.94, "optB88-vdW": -0.83, "RPBE": -0.16}, {"member": "dmbd*, 2 in the cell, or 1.2 a nm² (dmbd is 2,3-dimethylbutadiene, C6H10)", "note": "Its own record lists doubts.", "rev-vdW-DF2": -0.87, "r²SCAN+rVV10": -1.05, "optB88-vdW": -0.89, "RPBE": -0.19}, {"member": "dmpd*, 2 in the cell, or 1.2 a nm² (dmpd is 2,4-dimethylpentadienyl, C7H11)", "note": "Its own record lists doubts.", "rev-vdW-DF2": -0.88, "r²SCAN+rVV10": -1.04, "optB88-vdW": -0.91, "RPBE": -0.22}, {"member": "(Cp)*, 3 in the cell, or 1.8 a nm² (Cp is cyclopentadienyl, C5H5)", "note": "Its own record lists doubts.", "rev-vdW-DF2": -0.86, "r²SCAN+rVV10": -1.03, "optB88-vdW": -0.89, "RPBE": -0.09}, {"member": "(EtCp)*, 3 in the cell, or 1.8 a nm² (EtCp is ethylcyclopentadienyl, C7H9)", "note": "Its own record lists doubts.", "rev-vdW-DF2": -0.85, "r²SCAN+rVV10": -0.99, "optB88-vdW": -0.91, "RPBE": 0.01}, {"member": "PhEt*, 3 in the cell, or 1.8 a nm² (PhEt is ethylbenzene, C8H10)", "note": "Its own record lists doubts.", "rev-vdW-DF2": -0.76, "r²SCAN+rVV10": -0.9, "optB88-vdW": -0.68, "RPBE": 0.22}, {"member": "acac*, 3 in the cell, or 1.8 a nm² (acac is acetylacetonate, C5H7O2)", "note": "Its own record lists doubts.", "rev-vdW-DF2": -1.12, "r²SCAN+rVV10": -1.34, "optB88-vdW": -1.03, "RPBE": -0.06}, {"member": "tmm*, 3 in the cell, or 2.2 a nm² (tmm is trimethylenemethane, C4H6)", "note": "Its own record lists doubts. ", "r²SCAN+rVV10": -0.7, "optB88-vdW": -0.64, "RPBE": 0.05}, {"member": "Me-amd*, 4 in the cell, or 2.4 a nm² (Me-amd is N,N'-dimethylacetamidinate, C4H9N2)", "note": "Its own record lists doubts.", "rev-vdW-DF2": -0.55, "r²SCAN+rVV10": -0.7, "optB88-vdW": -0.56, "RPBE": 0.42}, {"member": "C2H5*, 8 in the cell, or 5.9 a nm²", "note": "Its own record lists doubts. ", "rev-vdW-DF2": -0.25, "r²SCAN+rVV10": -0.44, "optB88-vdW": -0.24, "RPBE": 1.18}, {"member": "CO*, 12 in the cell, or 8.9 a nm²", "note": "Its own record lists doubts.", "rev-vdW-DF2": -0.38, "r²SCAN+rVV10": -0.67, "optB88-vdW": -0.39, "RPBE": 1.1}, {"member": "O*, 12 in the cell, or 8.9 a nm²", "note": "Its own record lists doubts. ", "rev-vdW-DF2": -0.05, "r²SCAN+rVV10": -0.18, "optB88-vdW": -0.11, "RPBE": 0.78}]}]}